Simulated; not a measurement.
{"formula": "Fe2VSi", "space_group": "Fm-3m", "property": "surface energy and work function", "of": {"face": "(1 1 1)", "terminations": ["V, with Fe at 0.81 Å beneath it as cut", "Fe, with Si at 0.81 Å beneath it as cut"]}, "method": {"name": "r²SCAN on a slab", "program": "dft", "known_error": "In our r²SCAN tests on four faces of Fe and Ni, work functions were 0.25 to 1.0 eV too low, and Fe's mean surface energy matched measurement; other magnets' are untested."}, "notes": ["The slab was started in the crystal's magnetic order, and no other was tried at the face.", "The surface stress is rough: in our test on one face of a metal, it went from 0.8 to 1.9 N/m with the mesh and the thickness.", "The moments are sizes, for each element's outermost atoms, however deep those lie. Each is within a sphere whose radius is about 0.4 of its atom's shortest bond, so a change in that bond at the face changes the value by that alone.", "The slab's two sides differ, so its energy and stress are their means, and any pair of numbers is in the order of the terminations.", "The slab is bare and stoichiometric. A learned potential (PET-OMat) chose its cut and starting positions, from which r²SCAN relaxed it, with its middle held. A reconstruction may have been missed, and no other thickness was tried.", "The remaining notes are on the crystal's structure and ground state.", "r²SCAN can give a metal moments that are too large, or that the real one lacks, and can choose the wrong order."], "caution": "The crystal's structure or ground state is in some doubt; see the notes after the results.", "values": {"mean_surface_energy_J_per_m2": 2.7, "work_function_eV": [3.54, 3.44], "mean_tensile_surface_stress_averaged_over_directions_N_per_m": 1.5, "outer_atoms_move_out_from_slab_middle_A": [{"V": -0.12}, {"Fe": -0.12}], "moment_within_spheres_of_topmost_atoms_μB": [{"Fe": 1.5}, {"Fe": 2.53}], "their_moment_within_spheres_in_the_crystal_μB": [{"Fe": 1.45}, {"Fe": 1.45}]}, "structure": {"cell": {"a": 5.629}, "sites": [["Fe", "8c", 0.25, 0.25, 0.25], ["V", "4a", 0, 0, 0], ["Si", "4b", 0.5, 0.5, 0.5]], "relaxed_in": "r²SCAN", "starting_structure": "a calculated one from the Materials Project", "slab": {"atoms": 32, "thickness_A": 13.0, "surface_cell": {"a": 4.03, "b": 6.81, "gamma": 90.0}}}, "ground_state": {"method": "r²SCAN", "program": "dft", "energy_above_hull_meV_per_atom": 0, "magnetic_order": "antiferromagnetic"}, "notes_on_the_results": {"notes": ["The cut breaks 29.2 Fe–V (2.44 Å), 21.9 Fe–Fe (2.75 to 2.85 Å), 21.9 V–Si (2.75 to 2.85 Å) and 14.6 Fe–Si (2.44 Å) bonds per nm², for the two new faces together.", "Another cut of this face gives 2.84 J/m².", "The remaining notes are on the crystal's structure and ground state.", "In its magnetic order, a distortion strains the crystal by up to 2.4%, which is averaged out in the structure that is given."]}, "run_times": {"this_property": ["The learned potential PET-OMat, first guess at the structure, which DFT may not use (8 atoms): 10 s on 4 vCPUs (AMD EPYC).", "The learned potential PET-OMat, screening and relaxations of candidate slabs, 3 runs (at most 96 atoms): from 47 s (1 face) to 76 s (7 faces) on 16 vCPUs, summing to 2.9 min.", "r²SCAN relaxation in a fixed cell, 6 runs (spin-polarised, cell with vacuum): from 17 s (16 atoms, 81 k-points, 5 steps) to 5.9 min (64 atoms, 27 k-points, 8 steps) on 16 vCPUs (AMD EPYC), summing to 13 min.", "r²SCAN single point, 11 runs (spin-polarised): from 21 s (8 atoms, 2,352 k-points) to 3.9 min (64 atoms, 56 k-points, cell with vacuum) on 16 vCPUs (AMD EPYC), summing to 16 min.", "Together these used 8.4 vCPU-hours.", "These runs were for 6 cuts of its faces together."]}}